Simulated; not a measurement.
{"formula": "Sc2O3", "space_group": "C2/m", "property": "elastic stiffness", "method": {"name": "r²SCAN, from the stresses under strains of about 1% with the atoms relaxed, at 0 K", "program": "dft", "known_error": "In our tests of r²SCAN on semiconductors and insulators without moments, the bulk modulus was typically 6% from the measured one (167 crystals), and the shear modulus 4%, mostly too high (57)."}, "notes": ["The constants are the independent ones, in Voigt's notation, with x along a and y in the plane of a and b.", "The first three moduli are a polycrystal's, as Hill's means of Reuss's and Voigt's bounds, and they give the sound speeds and the Debye temperature. The hydrostatic bulk modulus is a single crystal's, in the limit of zero pressure. The minimum conductivity is Cahill's estimate of what vibrations alone would carry in the same solid fully disordered, at high temperature, and isn't the crystal's.", "An elastically stable crystal can still have unstable vibrations.", "The remaining notes are on the crystal's structure and ground state.", "The gap in r²SCAN is typically 20 to 30% too narrow, by our tests."], "caution": "The crystal's structure or ground state is in some doubt; see the notes after the results.", "values": {"bulk_modulus_GPa": 190, "shear_modulus_GPa": 84.8, "young_modulus_GPa": 221, "poisson_ratio": 0.31, "elastically_stable": true, "elastic_constants_GPa": {"C11": 249, "C12": 142, "C13": 132, "C22": 341, "C23": 103, "C33": 376, "C44": 47.0, "C55": 89.1, "C66": 127, "C15": 2.5, "C25": 16.0, "C35": -8.1, "C46": 14.4}, "density_g_per_cm3": 4.14, "hydrostatic_bulk_modulus_GPa": 188, "bulk_modulus_bounds_GPa": [188, 191], "shear_modulus_bounds_GPa": [77.6, 91.9], "universal_anisotropy_index": 0.94, "bulk_over_shear_modulus": 2.24, "young_moduli_along_x_y_z_GPa": [167, 255, 303], "linear_compressibilities_along_x_y_z_per_TPa": [2.42, 1.51, 1.39], "longitudinal_sound_speed_km_per_s": 8.55, "transverse_sound_speed_km_per_s": 4.53, "mean_sound_speed_km_per_s": 5.06, "debye_temperature_K": 676, "minimum_lattice_thermal_conductivity_W_per_m_K": 2.0}, "measured": ["Measured on Sc2O3 (Ia-3): Poisson's ratio 0.288 (polycrystal, 99.8% dense, ultrasonic pulse-echo).", "Measured on Sc2O3 (Ia-3): Young's modulus 229 GPa (powder, sonic resonance).", "Measured on Sc2O3 (cubic, Ia-3): Young's modulus 200 GPa.", "Measured on Sc2O3 (Ia-3): Young's modulus 228 GPa (polycrystal, 99.8% dense, ultrasonic pulse-echo).", "Measured on Sc2O3 (Ia-3): bulk modulus 154 GPa.", "Measured on Sc2O3 (Ia-3): bulk modulus 189 GPa (powder, equation of state).", "Measured: density 4.163 g/cm³ (monoclinic).", "Measured on Sc2O3 (Ia-3): longitudinal speed of sound 8.803 km/s (polycrystal, 99.8% dense, ultrasonic pulse-echo).", "Measured on Sc2O3 (Ia-3): longitudinal speed of sound 8.8 km/s (at room temperature, by ultrasonic pulse-echo, on a polycrystal).", "Measured on Sc2O3 (Ia-3): shear modulus 90.52 GPa (sonic resonance).", "Measured on Sc2O3 (cubic, Ia-3): shear modulus 90 GPa (293 K).", "Measured on Sc2O3 (Ia-3): shear modulus 90.5 GPa (on a polycrystal).", "Measured on Sc2O3 (Ia-3): transverse speed of sound 4.8 km/s (at room temperature, by ultrasonic pulse-echo, on a polycrystal).", "Measured on Sc2O3 (Ia-3): transverse speed of sound 4.801 km/s (polycrystal, 99.8% dense, ultrasonic pulse-echo)."], "structure": {"cell": {"a": 13.245, "b": 3.192, "c": 7.995, "beta": 100.6}, "sites": [["Sc", "4i", 0.1358, 0, 0.4866], ["Sc", "4i", 0.1918, 0, 0.1366], ["Sc", "4i", 0.4689, 0, 0.184], ["O", "2a", 0, 0, 0], ["O", "4i", 0.033, 0, 0.6586], ["O", "4i", 0.2908, 0, 0.3786], ["O", "4i", 0.3263, 0, 0.0349], ["O", "4i", 0.3741, 0, 0.7206]], "relaxed_in": "r²SCAN", "starting_structure": "a calculated one from the Open Quantum Materials Database"}, "ground_state": {"method": "r²SCAN", "program": "dft", "energy_above_hull_meV_per_atom": 66, "magnetic_order": "none"}, "notes_on_the_results": {"notes": ["The remaining notes are on the crystal's structure and ground state.", "The crystal lies 66 meV per atom above another structure of this formula, a measured one (COD 4501808) in space group Ia-3."]}, "run_times": {"this_property": ["r²SCAN relaxation in a fixed cell for the elastic constants, 9 runs (15 atoms, 120 k-points): from 13 s to 47 s (both of those: 6 steps) on 16 vCPUs, summing to 3.2 min."]}}